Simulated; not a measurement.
{"series": "Loss of Cl from MCl2(NMe2) as a radical, in the gas", "what_changes": "the central atom, M", "about": "These values are gathered from the members' own records, and the series may have further members that aren't given here. A pair of members is compared in the methods that have both. The methods disagree on it if two put it in opposite orders, each by more than any stated margin, and it's otherwise too close to tell if one is within that margin. Signs are counted likewise. A percentage is null where the mean size is within the margin. Agreement between methods doesn't show that they're right.", "quantities": [{"quantity": "the reaction's enthalpy at 298 K, in kJ/mol", "methods_and_checks": ["Single points, in Gaussian bases, on PBE0-D3(BJ) structures, with shared vibrational and spin–orbit terms. CCSD(T) is in a triple-zeta basis, with MP2's correction to quadruple zeta. A member may never have been made. The check that follows covers only the members that are marked as within it. On 36 measured main-group bond enthalpies (nearly all to H, halogens or alkyls, and none of them to Ga or In), ωB97M-V is off by a mean of 10 kJ/mol (3.1%), and passes the marks that were set beforehand."], "members": [{"member": "BCl2(NMe2)", "ωB97M-V": 510.6, "PBE0-D3(BJ)": 493.4, "r²SCAN-D4": 485.9, "ωB97M(2)": 503.6, "CCSD(T)": 495.3}, {"member": "AlCl2(NMe2)", "ωB97M-V": 505.8, "PBE0-D3(BJ)": 482.5, "r²SCAN-D4": 486.1, "ωB97M(2)": 494.0, "CCSD(T)": 492.0}, {"member": "GaCl2(NMe2)", "ωB97M-V": 424.7, "PBE0-D3(BJ)": 418.4, "r²SCAN-D4": 417.8, "ωB97M(2)": 425.3, "CCSD(T)": 423.9}, {"member": "InCl2(NMe2)", "ωB97M-V": 369.2, "PBE0-D3(BJ)": 356.4, "r²SCAN-D4": 353.8, "ωB97M(2)": 372.9, "CCSD(T)": 357.6}], "agreement": {"margin": 4.0, "all methods": {"on_each_member's_sign": {"agree": 4, "disagree": 0}, "on_each_pair's_order": {"agree": 5, "disagree": 0, "too_close_to_tell": 1}}, "PBE0-D3(BJ) against ωB97M-V": {"on_each_member's_sign": {"agree": 4, "disagree": 0}, "on_each_pair's_order": {"agree": 6, "disagree": 0}, "mean_difference": -14.9, "mean_absolute_difference_as_percent_of_the_mean_size": 3.3, "mean_absolute_difference_in_changes_between_members_as_percent_of_their_mean_size": 11.0}, "r²SCAN-D4 against ωB97M-V": {"on_each_member's_sign": {"agree": 4, "disagree": 0}, "on_each_pair's_order": {"agree": 5, "disagree": 0, "too_close_to_tell": 1}, "mean_difference": -16.7, "mean_absolute_difference_as_percent_of_the_mean_size": 3.7, "mean_absolute_difference_in_changes_between_members_as_percent_of_their_mean_size": 11.4}, "ωB97M(2) against ωB97M-V": {"on_each_member's_sign": {"agree": 4, "disagree": 0}, "on_each_pair's_order": {"agree": 6, "disagree": 0}, "mean_difference": -3.62, "mean_absolute_difference_as_percent_of_the_mean_size": 1.3, "mean_absolute_difference_in_changes_between_members_as_percent_of_their_mean_size": 10.7}, "CCSD(T) against ωB97M-V": {"on_each_member's_sign": {"agree": 4, "disagree": 0}, "on_each_pair's_order": {"agree": 5, "disagree": 0, "too_close_to_tell": 1}, "mean_difference": -10.4, "mean_absolute_difference_as_percent_of_the_mean_size": 2.3, "mean_absolute_difference_in_changes_between_members_as_percent_of_their_mean_size": 9.0}}}, {"quantity": "the length of the bond that breaks, in Å", "methods_and_checks": ["Relaxed in PBE0-D3(BJ), in the DFT code. On 33 measured gas-phase bond lengths, PBE0-D3(BJ) is off by a mean of 0.009 Å (0.5%), and passes the marks that were set beforehand."], "members": [{"member": "BCl2(NMe2)", "PBE0-D3(BJ)": 1.769}, {"member": "AlCl2(NMe2)", "PBE0-D3(BJ)": 2.084}, {"member": "GaCl2(NMe2)", "PBE0-D3(BJ)": 2.119}, {"member": "InCl2(NMe2)", "PBE0-D3(BJ)": 2.31}]}]}